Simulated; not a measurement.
{"formula": "C5H7ClN2O3S", "space_group": "P2_1/c", "property": "orbital make-up of the electronic states", "method": {"name": "r²SCAN+rVV10, with Löwdin's projections of the states", "program": "our DFT code", "known_error": "In our tests on 61 crystals, our DFT code and VASP agreed within 0.05 eV on a centre and 1 point on a share nine times in ten, but another choice of orbitals often changes a share by 10 to 60% of itself, and typically moves a centre by 0.1 eV, or by 0.3 for an early metal's d and 0.7 for a metal's p."}, "notes": ["Our DFT code projects the states on free atoms' orbitals, made orthogonal by Löwdin's method, and our own script averages over energy, so counts and shares are approximate.", "A shell's centre is the mean energy of the middle 80% of its filled states, over all its element's atoms, and its marks are the means around their 10% and 90% points. Its count includes its share of the bonds, so a formally empty shell has one too.", "Energies are from the valence-band top, and states are counted down to −12 eV. A shell may have gaps between its marks, so its centre is a mean and needn't be a level. Weight in a distant band can pull a mark far out, and the centre too.", "The shares of the highest filled and the lowest empty state are means over any states that are degenerate with them. Those within 0.3 eV can differ, since a flatter band nearby can outweigh that state.", "The rest of the states lies in shells that aren't named, such as most elements' outer s, or in no orbital, as between the atoms.", "The remaining notes are on the crystal's structure and ground state.", "In a crystal of molecules, the gap in r²SCAN+rVV10 was typically 35 to 45% narrower than by G₀W₀ in our tests."], "caution": "Some of these results are doubtful; see the notes after them.", "values": {"filled_shells": {"C 2p": {"electrons_per_atom": 2.7, "centre_eV": -4.42, "lower_mark_eV": -9.3, "upper_mark_eV": -0.4}, "H 1s": {"electrons_per_atom": 0.6, "centre_eV": -5.92, "lower_mark_eV": -8.5, "upper_mark_eV": -3.0}, "O 2p": {"electrons_per_atom": 4.9, "centre_eV": -2.36, "lower_mark_eV": -6.1, "upper_mark_eV": -0.2}, "N 2p": {"electrons_per_atom": 3.9, "centre_eV": -4.97, "lower_mark_eV": -7.8, "upper_mark_eV": -0.4}, "S 3p": {"electrons_per_atom": 1.5, "centre_eV": -6.16, "lower_mark_eV": -10.2, "upper_mark_eV": -3.9}, "Cl 3p": {"electrons_per_atom": 5.0, "centre_eV": -2.49, "lower_mark_eV": -5.9, "upper_mark_eV": -0.6}}, "shares_within_0.3_eV_of_the_valence_band_top_percent": {"O 2p": 50, "C 2p": 23, "N 2p": 17, "Cl 3p": 4, "H 1s": 1, "the rest": 4}, "shares_within_0.3_eV_of_the_conduction_band_bottom_percent": {"C 2p": 64, "N 2p": 23, "Cl 3p": 4, "O 2p": 2, "S 3p": 1, "the rest": 6}, "shares_of_the_highest_filled_state_percent": {"O 2p": 68, "C 2p": 14, "N 2p": 12, "Cl 3p": 3, "H 1s": 1, "the rest": 3}, "shares_of_the_lowest_empty_state_percent": {"C 2p": 64, "N 2p": 23, "Cl 3p": 3, "O 2p": 3, "S 3p": 1, "the rest": 6}}, "structure": {"cell": {"a": 8.317, "b": 7.552, "c": 13.104, "beta": 97.87}, "sites": [["C", "4e", 0.01, 0.2417, 0.0218], ["C", "4e", 0.0626, 0.0936, 0.1835], ["C", "4e", 0.1005, 0.5492, 0.3267], ["C", "4e", 0.121, 0.1923, 0.1064], ["C", "4e", 0.2001, 0.604, 0.4145], ["H", "4e", 0.0525, 0.1819, 0.4606], ["H", "4e", 0.1503, 0.0267, 0.7683], ["H", "4e", 0.3283, 0.5706, 0.4248], ["H", "4e", 0.3235, 0.7473, 0.087], ["H", "4e", 0.4188, 0.5848, 0.1606], ["H", "4e", 0.4799, 0.7048, 0.682], ["H", "4e", 0.4842, 0.191, 0.4252], ["O", "4e", 0.3373, 0.1522, 0.5148], ["O", "4e", 0.3665, 0.1353, 0.7012], ["O", "4e", 0.4194, 0.0854, 0.1187], ["N", "4e", 0.1468, 0.6985, 0.4894], ["N", "4e", 0.4342, 0.7057, 0.1268], ["S", "4e", 0.3294, 0.2497, 0.6101], ["Cl", "4e", 0.1871, 0.0248, 0.2924]], "relaxed_in": "r²SCAN+rVV10", "starting_structure": "a measured one from the Crystallography Open Database"}, "ground_state": {"method": "r²SCAN+rVV10", "program": "our DFT code", "energy_above_hull_meV_per_atom": 218, "magnetic_order": "none"}, "notes_on_the_results": {"notes": ["What a shell has below the lowest energy that is counted, as in the 2s bands of N, O and F, is left out, so its count can be short. That limit may run through a band here, so the marks and centres of S 3p may depend on it."]}, "run_times": {"this_property": ["Our DFT code, r²SCAN+rVV10 single point with density of states (76 atoms, 36 k-points, 280-point k-mesh for the density of states): 1.8 min on 16 vCPUs (AMD EPYC)."]}}